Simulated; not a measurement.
{"formula": "C7H13InO2", "space_group": "P-1", "property": "effective masses", "method": {"name": "r²SCAN+rVV10 without spin–orbit coupling or phonons, as the bare bands' conductivity masses, averaged over each edge's carriers at 300 K", "program": "The DFT code and BoltzTraP2 26.3.1", "known_error": "We have no test on crystals of molecules or on bands as narrow as its electrons', whose masses depend strongly on the functional, and whose real carriers often hop as small polarons."}, "notes": ["A carrier's mass is the harmonic mean over directions.", "The distance to the next band is the least at one k-point, among the states within 0.1 eV of the edge.", "Coordinates of k are in the reciprocal axes of the conventional cell.", "The remaining notes are on the crystal's structure and ground state.", "In a crystal of molecules, the gap in r²SCAN+rVV10 was typically 35 to 45% narrower than by G₀W₀ in our tests."], "structure": {"cell": {"a": 7.619, "b": 8.083, "c": 8.383, "alpha": 101.21, "beta": 112.09, "gamma": 106.96}, "sites": [["In", "2i", -0.005, 0.2406, 0.0047], ["H", "2i", 0.0566, 0.8754, 0.3937], ["H", "2i", 0.184, 0.6815, 0.5982], ["H", "2i", 0.2055, 0.4155, 0.8459], ["H", "2i", 0.2943, 0.2437, 0.9031], ["H", "2i", 0.2789, 0.043, 0.5939], ["H", "2i", 0.3177, 0.3347, 0.627], ["H", "2i", 0.2999, 0.9363, 0.3993], ["H", "2i", 0.4056, 0.6413, 0.7221], ["H", "2i", 0.3494, 0.7809, 0.959], ["H", "2i", 0.3802, 0.458, 0.0743], ["H", "2i", 0.3881, 0.7658, 0.1766], ["H", "2i", 0.4117, 0.9794, 0.139], ["H", "2i", 0.4017, 0.7558, 0.5605], ["C", "2i", 0.1718, 0.1358, 0.3637], ["C", "2i", 0.2198, 0.4679, 0.4359], ["C", "2i", 0.2047, -0.0089, 0.4447], ["C", "2i", 0.2402, 0.3133, 0.4823], ["C", "2i", 0.2489, 0.3523, 0.9502], ["C", "2i", 0.3097, 0.6467, 0.5903], ["C", "2i", 0.3275, 0.8301, 0.0777], ["O", "2i", 0.0831, 0.0819, 0.1875], ["O", "2i", 0.1285, 0.4688, 0.2756]], "relaxed_in": "r²SCAN+rVV10", "starting_structure": "a measured one from the Crystallography Open Database"}, "values": {"electron_mass_mₑ": 3.3, "electron_masses_by_direction_mₑ": {"at 13° from the normal to the ac plane": 1.5, "at 16° from [101]": 6.2, "at 4° from [10−1]": 16}, "electron_density_of_states_mass_mₑ": 5.6, "effective_density_of_conduction_states_at_300_K_per_cm3": 3.3e+20, "conduction_bottom_at": "near k = (0.17, 0.44, −0.13)", "distance_to_the_next_conduction_band_eV": 0.18, "hole_mass_mₑ": 2.9, "hole_masses_by_direction_mₑ": {"at 12° from [10−1]": 1.5, "at 14° from [101]": 4.1, "at 14° from b": 7.8}, "hole_density_of_states_mass_mₑ": 3.1, "effective_density_of_valence_states_at_300_K_per_cm3": 1.4e+20, "valence_top_at": "zone-boundary point k = (0, 0, 0.5)", "distance_to_the_next_valence_band_eV": 0.15}, "ground_state": {"method": "r²SCAN+rVV10", "program": "dft", "energy_above_hull_meV_per_atom": 166, "magnetic_order": "none"}, "notes_on_the_results": {"notes": ["The remaining notes are on the crystal's structure and ground state.", "Its volume ends 10% smaller than in the measured structure from which it began. The calculation leaves out thermal and zero-point expansion."]}, "run_times": {"this_property": ["r²SCAN+rVV10 single point with band energies, 6 runs (46 atoms, 3×3×3 k-mesh): from 10 s (bands at 1 k-point) to 64 s (bands at 320 k-points) on 16 vCPUs, summing to 2.8 min.", "BoltzTraP2, band interpolation and Boltzmann transport (46 atoms, 4 bands, 593 irreducible k-points): 5 s on 4 vCPUs (Intel Xeon).", "Together these used 44 vCPU-minutes."]}}